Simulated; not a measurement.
{"formula": "Ba2ZnN2", "space_group": "I4/mmm", "property": "point defect", "of": {"defect": "C on N's site"}, "method": {"name": "HSE06 supercell at one k-point, with the atoms held where r²SCAN left them after a search in PBEsol, and corrected for its size", "program": "VASP 6.6.1, with our DFT code for the band gap and the permittivities, and pydefect 0.10.1 for the correction"}, "notes": ["Charges from +1 to −1 were calculated, in a supercell of 60 atoms whose images lie 11.8 Å apart. There, at one mean-value k-point, away from Γ, VASP relaxed eight defect structures with PBEsol, and then, with r²SCAN, the best at each charge that the defect held. A relaxation stops, often at its first step in the second functional, once it is predicted to gain under 4 meV more in the first or 8 meV in the second, and that gain is counted. One that runs out of steps may have up to 50 meV left. The size correction (after Kumagai and Oba) uses a static permittivity of 23 to 32 by axis.", "Each charge's spin was chosen at a k-point that splits degenerate levels, and in PBEsol unless another came close there, so a higher one may be the true one. Only the nearest neighbours are listed, so longer bonds may be left out."], "values": {"host_band_gap_eV": 1.28, "stable_charges": [1, 0, -1], "transition_levels": [{"charges": "+1/0", "above_valence_band_eV": 0.41, "below_conduction_band_eV": 0.87}, {"charges": "0/-1", "above_valence_band_eV": 0.9, "below_conduction_band_eV": 0.38}]}, "structure": {"cell": {"a": 4.175, "c": 12.904}, "sites": [["Ba", "4e", 0, 0, 0.3444], ["Zn", "2a", 0, 0, 0], ["N", "4e", 0, 0, 0.1409]], "relaxed_in": "r²SCAN", "starting_structure": "a measured one from the Crystallography Open Database"}, "ground_state": {"method": "r²SCAN", "program": "our DFT code", "energy_above_hull_meV_per_atom": 0, "magnetic_order": "none"}, "notes_on_the_results": {"notes": ["VASP then ran HSE06 on three of the defect's structures and on the perfect cell, with the atoms held. Those are the states that were stable in r²SCAN or might become so, and the hybrid hasn't tested any other charge. The valence-band top is the perfect cell's highest level, moved by r²SCAN's step from its k-point to the true top, and the gap of 1.3 eV is HSE06's by our DFT code.", "As the Fermi level rises through the gap, the defect's charge goes from +1 to 0, then −1. (+1/0) lies 0.41 eV above the valence-band top and 0.87 eV below the conduction-band bottom. (0/−1) lies 0.90 eV above the valence-band top and 0.38 eV below the conduction-band bottom.", "Counting from the valence-band top, the study from r²SCAN's energies, in the same gap, has (+1/0) at 0.52 eV; (0/−1) at 0.93 eV.", "At a charge of −1, it has 1 Zn at 1.84 Å, where N had 1 Zn at 1.82 Å and 1 Ba at 2.63 Å (of which 1 Ba is now 2.83 Å away). At a charge of 0, with one unpaired electron and 61% of the atoms' spin on one C, it has 1 Zn at 1.87 Å and 1 Ba at 2.81 Å, where N had 1 Zn at 1.82 Å and 1 Ba at 2.63 Å. At a charge of +1, with two unpaired electrons and 59% of the atoms' spin on one C, it has 1 Zn at 1.87 Å, where N had 1 Zn at 1.82 Å and 1 Ba at 2.63 Å (of which 1 Ba is now 2.84 Å away).", "The remaining notes are on the crystal's structure and ground state.", "At its size, the gap in r²SCAN is typically 20 to 40% too narrow, by our tests, and can be under half the real one."], "on_the_method": {"known_error": "Only two deep acceptors' levels were checked, which were 0.06 and 0.13 eV deeper than measured."}}, "run_times": {"this_property": ["Our DFT code, r²SCAN single point (5 atoms, 100 k-points): 3 s on 4 vCPUs (Intel Xeon 6975P-C).", "Our DFT code, HSE06 single point with band energies (5 atoms, 147 k-points, bands at 1 k-point): 31 s on 16 vCPUs (AMD EPYC).", "Our DFT code, r²SCAN single point with band energies (5 atoms, 147 k-points, bands at 4 k-points): 6 s on 4 vCPUs (AMD EPYC).", "Our DFT code, r²SCAN DFPT Γ-point phonons, permittivity and Born charges with their ground state (5 atoms, 400 k-points, further k-points of its own for the field's response): 21 s on 16 vCPUs (AMD EPYC).", "pydefect, finite-size charge corrections, 12 runs: 2 to 3 s each on 4 vCPUs (AMD EPYC), summing to 34 s.", "Its runs, timed or not, include those on the perfect crystal, and the semilocal search for the defect's structures."]}}